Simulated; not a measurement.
{"formula": "Ti3Si2", "space_group": "P4/mbm", "property": "Raman spectrum", "method": {"name": "harmonic modes at Γ, from force constants by perturbation theory in r²SCAN", "program": "The DFT code, with our own scripts for the modes and their symmetries", "known_error": "In our tests on 8 metals, half of 23 measured Raman lines were met within 2.1%, but three were 13 to 15% off."}, "notes": ["Only a few kinds of bond are examined in naming a mode's motion, so it may also stretch others.", "The lines' areas aren't calculated.", "The k-points can move a metal's low modes far: in our tests a denser mesh raised one by half in one metal, and made a large imaginary one real in another."], "caution": "Some of these results are doubtful; see the notes after them.", "values": {"lines_allowed_by_symmetry": 8, "strongest_line_cm-1": null, "strongest_line_percent_of_area": null, "strongest_line_efficiency_1e-9_per_cm_per_sr": null, "total_efficiency_1e-9_per_cm_per_sr": null, "lines": [{"frequency_cm-1": 191, "symmetry": "B1g", "kinetic_energy_and_motion": "Ti 88%"}, {"frequency_cm-1": 227, "symmetry": "A1g", "kinetic_energy_and_motion": "Ti 86%"}, {"frequency_cm-1": 234, "symmetry": "Eg", "kinetic_energy_and_motion": "Ti 66%, Si 34%"}, {"frequency_cm-1": 286, "symmetry": "B2g", "kinetic_energy_and_motion": "Ti 100%"}, {"frequency_cm-1": 336, "symmetry": "B1g", "kinetic_energy_and_motion": "Si 88%; stretches Ti–Si"}, {"frequency_cm-1": 345, "symmetry": "Eg", "kinetic_energy_and_motion": "Si 66%, Ti 34%; stretches Ti–Si"}, {"frequency_cm-1": 456, "symmetry": "B2g", "kinetic_energy_and_motion": "Si 100%; stretches Ti–Si and Si–Si"}, {"frequency_cm-1": 461, "symmetry": "A1g", "kinetic_energy_and_motion": "Si 86%; stretches Ti–Si"}], "optical_modes_by_where_symmetry_allows_them": {"Raman": "2A1g + 2B1g + 2B2g + 2Eg", "infrared": "2A2u + 5Eu", "neither Raman nor infrared": "A1u + 2A2g + 2B1u"}}, "structure": {"cell": {"a": 6.669, "c": 3.403}, "sites": [["Ti", "2a", 0, 0, 0], ["Ti", "4h", 0.1722, 0.6722, 0.5], ["Si", "4g", 0.3734, 0.8734, 0]], "relaxed_in": "r²SCAN", "starting_structure": "a calculated one from the Open Quantum Materials Database"}, "ground_state": {"method": "r²SCAN", "program": "dft", "energy_above_hull_meV_per_atom": 13, "magnetic_order": "none"}, "notes_on_the_results": {"notes": ["In r²SCAN the crystal has no gap, so any laser would be in resonance.", "A separate calculation of its harmonic spectrum, by frozen waves, found no imaginary mode at its own wavevectors."]}, "run_times": {"this_property": ["r²SCAN DFPT Γ-point phonons with their ground state (10 atoms, 576 k-points): 8.9 min on 16 vCPUs (Intel Xeon)."]}}